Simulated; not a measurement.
{"formula": "ZnSnO3", "space_group": "R3c", "property": "point defect", "of": {"defect": "Pm on Zn's site"}, "method": {"name": "HSE06 supercell at one k-point, with the atoms held where r²SCAN left them after a search in PBEsol, and corrected for its size, with the 4f electrons of Pm held in the core, as many as Pm³⁺ has", "program": "VASP 6.6.1, with our DFT code for the band gap and the permittivities, and pydefect 0.10.1 for the correction", "known_error": "This sort of defect wasn't checked systematically, but donors' levels deeper than 0.1 eV were 0.3 eV from measured ones on average, and anion vacancies' 0.5 eV; any level at which the 4f shell of Pm gains or loses an electron is missing, and so is any charge that needs one."}, "notes": ["Charges from +1 to −1 were calculated, in a supercell of 80 atoms whose images lie 10.5 Å apart. There, at one mean-value k-point, away from Γ, VASP relaxed eight defect structures with PBEsol, and then, with r²SCAN, the best at each charge that the defect held. A relaxation stops, often at its first step in the second functional, once it is predicted to gain under 4 meV more in the first or 8 meV in the second, and that gain is counted. One that runs out of steps may have up to 50 meV left. The size correction (after Kumagai and Oba) uses a static permittivity of 13 to 22 by axis.", "Only the nearest neighbours are listed, so longer bonds may be left out.", "The remaining notes are on the crystal's structure and ground state.", "The gap of an oxide of Zn, Cd, In or tetravalent Sn in r²SCAN is often half the real one."], "caution": "Some of these results are doubtful; see the notes after them.", "structure": {"cell": {"a": 5.27, "c": 14.02}, "sites": [["Zn", "6a", 0, 0, 0], ["Sn", "6a", 0, 0, 0.2179], ["O", "18b", 0.0358, 0.3569, 0.2876]], "relaxed_in": "r²SCAN", "starting_structure": "a calculated one from the Materials Project"}, "values": {"host_band_gap_eV": 3.14, "stable_charges": [1, 0], "transition_levels": [{"charges": "+1/0", "above_valence_band_eV": 3.13, "below_conduction_band_eV": 0.01, "kind": "shallow donor"}]}, "ground_state": {"method": "r²SCAN", "program": "our DFT code", "energy_above_hull_meV_per_atom": 32, "magnetic_order": "none"}, "notes_on_the_results": {"notes": ["VASP then ran HSE06 on two of the defect's structures and on the perfect cell, with the atoms held. Those are the states that were stable in r²SCAN or might become so, and the hybrid hasn't tested any other charge. The valence-band top is the perfect cell's highest level, moved by r²SCAN's step from its k-point to the true top, and the gap of 3.1 eV is HSE06's by our DFT code. These values leave out spin–orbit coupling, which hardly changes the ground state's gap.", "As the Fermi level rises through the gap, the defect's charge goes from +1 to 0. (+1/0) is shallow: no deeper state of its electron was found, and a hydrogen-like model with a calculated band mass of 0.23 free-electron masses binds it by roughly 0.013 eV. No negative state was found to be stable in the gap.", "Counting from the valence-band top, the study from r²SCAN's energies, in the same gap, has (+1/0) shallow, about 0.013 eV from the conduction-band bottom by a hydrogen-like model.", "At a charge of +1, it has 6 O at 2.21 to 2.61 Å, where Zn had 6 O at 1.99 to 2.33 Å, and lies 0.5 Å off the site.", "In HSE06 some of the charge is in a band at a charge of 0, so that state is left out.", "The 4f electrons of Pm are held in the core, so any band edge, level or trapping that they would bring is left out. At a charge of −1 the extra electrons spread widely from each of the search's usual starting structures that settled in PBEsol, whose conduction band lies too low. So four distorted starting structures were relaxed again at a k-point where that band lies 0.81 eV higher. None gave a settled structure with those electrons localised in the gap. A DX centre isn't ruled out.", "These further numbers aren't settled. A state at a charge of 0 isn't counted, since some of the charge is in a band. If it is counted, then by HSE06's own states, at +1 and 0, (+1/0) lies 0.97 eV inside the conduction band. The energy of so spread an electron depends on the cell. At its one k-point, the perfect crystal's lowest empty level lies 1.11 eV above the conduction-band bottom, and the electron gains up to 0.15 eV by exchange with itself.", "A shallow level's depth isn't the hybrid's own, since the model takes its mass and permittivity from the study in r²SCAN. HSE06 often makes so wide a gap too narrow, by a few tenths of an eV or, in the widest, by over 2 eV, so levels may lie further from one edge or both than is given, and one just inside the true gap may be missed.", "The remaining notes are on the crystal's structure and ground state.", "Only estimates put some other structures of this formula higher, so one may still be lower. They rest partly on a stored DFT result in VASP's r²SCAN+rVV10, shifted by a fit to the scale of our DFT code's r²SCAN, and partly on a structure that a learned potential relaxed, and DFT didn't."]}, "run_times": {"this_property": ["Our DFT code, r²SCAN single point (10 atoms, 108 k-points): 4 s on 4 vCPUs (AMD EPYC).", "Our DFT code, HSE06 single point (10 atoms, 108 k-points): 14 s on 16 vCPUs (Intel Xeon).", "Our DFT code, r²SCAN single point with band energies (10 atoms, 196 k-points, bands at 4 k-points): 5 s on 4 vCPUs (AMD EPYC).", "Our DFT code, r²SCAN DFPT Γ-point phonons, permittivity and Born charges with their ground state (10 atoms, 5×5×5 k-mesh, further k-points of its own for the field's response): 28 s on 16 vCPUs (AMD EPYC).", "pydefect, finite-size charge corrections, 11 runs: 2 to 3 s each on 4 vCPUs, summing to 24 s.", "Its runs, timed or not, include those on the perfect crystal, and the semilocal search for the defect's structures."]}}